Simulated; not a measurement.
{"formula": "Ru2TiSi", "space_group": "P4/mmm", "property": "band gap", "method": {"name": "HSE06, without phonons or spin–orbit coupling", "program": "dft", "known_error": "In our tests HSE06 closed several narrow gaps, of up to 0.3 eV, and an optical one of 0.75 eV. A zero can also be false where the real crystal has a lower symmetry."}, "values": {"band_gap_eV": 0.0}, "measured": ["Measured on TiSiRu2 (Fm-3m): band gap 0.24 eV (polycrystal)."], "structure": {"cell": {"a": 4.179, "c": 3.032}, "sites": [["Ru", "2e", 0, 0.5, 0.5], ["Ti", "1a", 0, 0, 0], ["Si", "1c", 0.5, 0.5, 0]], "relaxed_in": "r²SCAN", "starting_structure": "a calculated one from the Open Quantum Materials Database"}, "ground_state": {"method": "r²SCAN", "program": "dft", "energy_above_hull_meV_per_atom": 79, "band_gap_eV": 0.0, "magnetic_order": "none"}, "notes_on_the_results": {"notes": ["The remaining notes are on the crystal's structure and ground state.", "The crystal lies 79 meV per atom above another structure of this formula, one from the Materials Project in space group Fm-3m."]}, "run_times": {"this_property": ["HSE06 single point with band energies (4 atoms, 441 k-points, bands at 4 k-points): 10 s on 16 vCPUs (AMD EPYC)."]}}